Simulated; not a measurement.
{"formula": "Na2CdGe2Se6", "space_group": "Cc", "property": "relaxed structure and ground state", "method": {"name": "vdW-DF3-opt2", "program": "VASP 6.6.1", "in_general": "The crystal is relaxed with density functional theory in VASP, a plane-wave PAW code, using vdW-DF3-opt2, a nonlocal van der Waals functional, with spin. DFT starts from a learned potential's guess (PET-MAD or PET-OMat) where that lies near the starting structure, and from the starting structure too where the guess goes far. A few collinear magnetic orders are tried wherever a moment survives, and the relaxation keeps the starting symmetry unless such an order lowers it. All this is at 0 K, for perfectly ordered crystals, without zero-point energy, spin–orbit coupling or a Hubbard U. VASP gives the energies, forces and stresses, and our own optimiser moves the atoms and the cell, with the stress corrected for the finite cutoff."}, "values": {"volume_Å3_per_atom": 27.35, "density_g_per_cm3": 4.29, "formation_energy_eV_per_atom": -0.568, "band_gap_eV": 1.27, "least_direct_gap_eV": 1.27, "magnetic_order": "none"}, "structure": {"cell": {"a": 7.549, "b": 13.267, "c": 12.143, "beta": 98.25}, "sites": [["Na", "4a", 0, 0.0036, 0], ["Na", "4a", 0.106, 0.2999, 0.6332], ["Cd", "4a", 0.1668, 0.2518, 0.2934], ["Ge", "4a", 0.0495, 0.3593, 0.0115], ["Ge", "4a", 0.3579, 0.0224, 0.7631], ["Se", "4a", 0.0843, 0.059, 0.2728], ["Se", "4a", 0.1317, 0.4327, 0.8433], ["Se", "4a", 0.317, 0.3473, 0.1366], ["Se", "4a", 0.3385, 0.1889, 0.8206], ["Se", "4a", 0.3741, 0.2883, 0.4851], ["Se", "4a", 0.3889, 0.0048, 0.0688]], "relaxed_in": "vdW-DF3-opt2", "starting_structure": "a measured one from the Crystallography Open Database", "before_relaxation": {"space_group": "Cc", "cell": {"a": 7.589, "b": 13.182, "c": 12.069, "beta": 98.83}, "sites": [["Na", "4a", 0, 0.0066, 0], ["Na", "4a", 0.1046, 0.2986, 0.6273], ["Cd", "4a", 0.1699, 0.2499, 0.2908], ["Ge", "4a", 0.0473, 0.3611, 0.0121], ["Ge", "4a", 0.3636, 0.0231, 0.764], ["Se", "4a", 0.0953, 0.0565, 0.2735], ["Se", "4a", 0.1267, 0.4323, 0.845], ["Se", "4a", 0.3107, 0.345, 0.1345], ["Se", "4a", 0.35, 0.1882, 0.82], ["Se", "4a", 0.3757, 0.2842, 0.4832], ["Se", "4a", 0.3901, 0.0022, 0.0713]]}}, "measured": ["Measured at an unlisted temperature: a = 7.589 Å, b = 13.182 Å, c = 12.069 Å and β = 98.83° (Li et al., Dalton Transactions, 2017; COD 7041836). The relaxed volume is 0.9% larger. In the measured cell, the relaxed fractional coordinates put every atom within 0.08 Å of its measured place."], "notes_on_the_results": {"notes": ["Relaxed Na₂CdGe₂Se₆: space group Cc, 22 atoms in the primitive cell, 27.35 Å³ per atom, 4.29 g/cm³", "Neighbours: Na1 has 6 Se at 2.92 to 3.36 Å. Na2 has 5 Se at 2.90 to 3.10 Å. Cd has 4 Se (1 at 2.64, 2 at 2.66 and 1 at 2.67 Å) [CdSe₄ tetrahedron, angles 95 to 121°]. Ge1 and Ge2 have 4 Se at 2.33 to 2.46 Å [GeSe₄ tetrahedron, angles 97 to 117°]. Se1 and Se3 have 1 Ge at 2.35 Å, 1 Cd at 2.64 to 2.67 Å and 2 Na at 2.93 to 3.36 Å. Se2 and Se6 have 2 Ge at 2.42 to 2.46 Å (103 to 106° apart) and 2 Na at 2.93 to 3.27 Å. Se4 has 1 Ge at 2.33 Å, 1 Cd at 2.66 Å (Ge–Se–Cd 98°) and 1 Na at 3.05 Å. Se5 has 1 Ge at 2.36 Å, 1 Cd at 2.66 Å and 2 Na at 2.90 and 2.92 Å. The shortest Cd–Ge distance is 3.70 Å, Ge–Ge 3.82 Å and Na–Ge 3.89 Å.", "Formation energy: −0.568 eV per atom, from bcc Na (space group Im-3m), hcp Cd (space group P6_3/mmc), Ge (space group Fd-3m) and trigonal Se (space group P3_121).", "Magnetism: no moments survive from a start with parallel spins.", "Band gap (vdW-DF3-opt2): 1.27 eV, direct, at Γ."]}, "run_times": {"this_calculation": ["The learned potential PET-MAD, first guess at the structure, which DFT may not use (22 atoms): 14 s on 4 vCPUs (AMD EPYC).", "VASP, vdW-DF3-opt2 single point, 2 runs (22 atoms): 93 s (12 k-points, spin-polarised, light settings) and 3.1 min (40 k-points) on 32 vCPUs (AMD EPYC).", "The learned potential PET-OMat, finite-difference Hessian to precondition DFT's relaxation (22 atoms): 11 s on 4 vCPUs (AMD EPYC).", "VASP, vdW-DF3-opt2 relaxation (22 atoms, 12 k-points, 4 steps): 3.5 min on 32 vCPUs (AMD EPYC).", "VASP, vdW-DF3-opt2 single point with band energies (22 atoms, 18 k-points, bands at 50 k-points): 5.9 min on 32 vCPUs (AMD EPYC).", "Together these used 7.6 vCPU-hours."]}}